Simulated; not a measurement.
{"material": "monolayer α-In₂Se₃ (octahedral In down) on Sc(10-10)", "family": "contacts to monolayer semiconductors", "design": {"channel": "octa-down-In2Se3", "contact": "Sc", "face": "(10-10)"}, "method": "r²SCAN+rVV10 with PAW at 420 eV and 0.1 eV of Gaussian smearing relaxes one sheet on a slab at least 6.5 Å thick, from a structure that the learned potential PET-MAD has chosen and relaxed. A metal's values are the mean of two thicknesses. The free sheet's band edges are HSE06's, with spin–orbit shifts from r²SCAN in VASP.", "check_against_measurements": {"summary": "Against published spectra of 18 monolayers on clean conductors (such as those of Bruix et al.), hole barriers were 0.20 eV off (root mean square, and 0.64 at worst), and the change from one channel to another 0.13 eV off, while three monolayer transistors' electron barriers (Xing et al. and Liu et al.) were 0.16 to 0.63 eV under the calculated ones. The change from one contact to another is much less sure: in those spectra it was 0.23 eV off, no better than predicting no change (0.20), and in devices, mostly of thicker flakes that were calculated as one sheet, it was 0.34 eV off against 0.42, a gain that rests on one laboratory's series, with only 5 of 14 large calculated changes measured at half their size or more. One more measured contact gave no result, as its relaxation didn't settle. A later comparison, with one spectrum each of MoSSe, WSSe, PtTe₂, phosphorene, arsenene and PbI₂ (such as that of Sakano et al.), was worse: their hole barriers were 0.38 eV off (0.73 for phosphorene), and a change of channel 0.41 eV, against 0.73 for predicting none. Beyond those, only the dichalcogenides of Mo and W, PtSe₂, InSe and GaSe were compared. The other properties, the metallic compounds and most of the other contacts weren't.", "properties": {"electron barrier": {"bar": "missed, with an error of 0.23 eV in a change of contact in spectra, against 0.20 for predicting no change, though it met the bar in devices and, over all the spectra, for a change of channel", "least_change_taken_as_resolved": "0.45 eV"}, "hole barrier": {"bar": "missed, with an error of 0.23 eV in a change of contact in spectra, against 0.20 for predicting no change, though it met the bar in devices and, over all the spectra, for a change of channel", "least_change_taken_as_resolved": "0.45 eV"}}, "failed": {"a barrier's change between two contacts, against spectra": "an error in a change of 0.23 eV, against a bar of 0.40 and 0.20 for predicting no change, though it beat that against devices"}}, "no_result": "The atoms were still rearranging after 58 steps of relaxation.", "run_times": ["starting structure from the learned potential PET-MAD, 2 runs (109 to 127 atoms): 154 to 155 s each on 16 vCPUs (AMD EPYC).", "r²SCAN+rVV10 relaxation in our DFT code, 6 runs (109 to 127 atoms): 708 to 3,779 s each on 60 vCPUs (AMD EPYC).", "r²SCAN+rVV10 single point in our DFT code (109 atoms): 245 s on 60 vCPUs (Intel Xeon).", "r²SCAN+rVV10 single points on the whole and its two parts in our DFT code (109 atoms): 275 s on 60 vCPUs (AMD EPYC)."]}